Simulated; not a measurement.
{"material": "amorphous SiO₂/largely crystalline HfO₂ with an oxide layer of 75% Mg and 25% Ge", "family": "dipole layers between amorphous silica and largely crystalline hafnia", "design": {"dopant": "Ge", "codopant": "Mg", "share": 75}, "added_cations_1e14_per_cm2": {"Ge": 1.81, "Mg": 5.44}, "method": "Learned potentials made this structure. NEP89 quenched the two films, and PET-MAD relaxed them, and then, with every mass set to 25 u, melted the middle of the stack at 5000 K, held it at 3200 K for 4.5 ps, cooled it to 1400 K in 9 ps and then to 100 K, and relaxed it. r²SCAN at 500 eV (PAW, Γ point, dipole correction) then relaxed it for up to 12 steps, towards 0.12 eV/Å. Atoms tagged 0 stayed where the potentials put them, and those tagged 2 moved as one body. The undoped stacks' and crystalline oxides' values were calculated beforehand in the DFT code, with the same PAW files. A threshold shift is the vacuum step of a blank, which is the same stack with a layer of HfO₂, less this stack's.", "check_against_measurements": "This method missed its check: for six elements, differences between mean shifts were 0.32 V off, where 0.25 was allowed and predicting no change gives 0.44. That supports a large change's direction, and not its size. The other quantities are unchecked. No measured shift was compared for Ge.", "limits": "There is no silicon channel, gate metal or fixed charge, and the layer was put at the interface by hand. The potentials have no explicit long-range electrostatics. PET-MAD's energies favour large dipoles more than r²SCAN's do, so it probably exaggerates differences between layers. The slab's free faces can set its gap. The melt's height is fixed by an assumed volume for each oxide, which the added thickness mostly repeats.", "note": "This is one small glass. Its step scatters from glass to glass by 0.6 to 1.2 V, depending on the layer, so only the mean of many is a prediction. A state's shares are as the DFT code divides it among the atoms, and another division would give other shares.", "zero_of_the_shifts": "The blank only adds HfO₂ to HfO₂, which should shift nothing, yet its vacuum step lies 0.26 ± 0.05 V from that of the stack with no layer, for an unknown cause. So the zero of these shifts is unsure by about that much, and those from the blank were mostly more negative than the measured ones.", "threshold_shift_of_all_cells_V": {"mean": -0.305, "standard_error": 0.086, "cells": 127, "mean_from_the_stack_with_no_layer": -0.042}, "r2SCAN": {"vacuum_step_hafnia_less_silica_eV": 0.266, "slab_gap_eV": 3.19, "highest_filled_state_shares": {"Si": 0.0, "O": 0.95, "Hf": 0.04, "Ge": 0.0, "Mg": 0.01}, "lowest_empty_state_shares": {"Si": 0.32, "O": 0.57, "Hf": 0.01, "Ge": 0.02, "Mg": 0.09}, "threshold_shift_V": -1.793, "largest_force_left_eV_per_angstrom": 0.112, "dopants": {"Ge": {"effective_coordination_number": 3.93, "oxygen_bond_angstrom": 1.758, "share_of_its_oxygens_on_Si": 0.29, "share_of_its_oxygens_on_Hf": 0.57}, "Mg": {"effective_coordination_number": 4.38, "oxygen_bond_angstrom": 2.022, "share_of_its_oxygens_on_Si": 0.33, "share_of_its_oxygens_on_Hf": 0.79}}, "Si_O_Si_bridges": 41, "oxygens_on_one_Si": 13, "O_O_bonds": 0}, "structure_from_the_learned_potentials": {"cell_angstrom": [10.5, 10.5, 28.0], "elements": "Si O O O O O O O O O Si O Si O O Si Si Si O O O O Si O O O O O Si O O Si O O O Si Si O O O O O O O O Si O Si O O Si Si Si O Si Si Si Si O O Si O O Si O O O Si O O Si O O O Hf Hf Hf O O Hf Hf O O O O Hf O O O Hf O O Hf O O O Hf O O Hf Hf Hf O Hf O O O O Hf O Hf O O O Hf Hf O O O O Hf O Hf O Hf O O O O Hf O O O O O O O Hf O O O O Hf Hf Ge O O O Mg O Mg Mg Mg O O O O Mg O Mg O Ge", "tags": "101111111000101100001001001001001111110001001000101111111000110011000111211211111111222211121212121221211221222221112122212122121222112111211222111111111111111111", "positions_angstrom": [[7.545, 3.319, 18.266], [1.604, 3.578, 8.41], [10.281, 1.437, 11.702], [3.928, 0.915, 10.058], [8.23, 2.845, 11.857], [8.132, 9.794, 9.782], [7.297, 9.908, 12.524], [7.404, 5.203, 10.706], [5.632, 9.419, 10.449], [5.848, 6.997, 8.773], [1.526, 3.075, 6.877], [8.261, 9.441, 5.146], [9.375, 2.415, 10.802], [1.726, 1.472, 6.812], [9.917, 6.293, 11.267], [0.873, 6.684, 10.701], [8.939, 3.014, 5.792], [4.393, 4.19, 6.819], [9.164, 0.213, 7.269], [5.529, 4.785, 5.761], [9.289, 5.972, 15.977], [5.599, 0.946, 5.974], [9.341, 0.075, 5.651], [0.221, 9.682, 12.721], [7.541, 5.536, 7.33], [2.897, 3.779, 6.213], [2.38, 2.914, 10.797], [0.413, 10.182, 5.389], [8.28, 0.438, 8.589], [1.622, 7.53, 11.865], [4.138, 5.215, 8.052], [7.196, 8.347, 5.778], [1.733, 5.383, 10.315], [7.498, 7.695, 11.338], [0.855, 10.16, 10.11], [0.799, 0.235, 11.622], [1.59, 9.04, 9.188], [6.293, 5.735, 15.56], [1.435, 9.415, 7.629], [3.192, 10.084, 5.741], [8.231, 4.339, 5.089], [10.327, 3.643, 10.364], [5.116, 2.912, 7.515], [6.744, 0.899, 8.304], [8.642, 6.899, 9.222], [7.1, 5.345, 5.771], [7.702, 2.66, 6.816], [7.386, 6.855, 8.274], [3.137, 8.889, 9.705], [7.171, 6.848, 5.09], [1.375, 3.854, 9.971], [4.834, 5.897, 9.302], [3.252, 1.668, 11.307], [8.918, 1.7, 9.431], [4.379, 9.947, 9.565], [8.396, 6.439, 10.75], [7.177, 9.28, 11.031], [1.708, 10.411, 6.373], [7.702, 8.119, 7.307], [9.097, 1.572, 5.0], [4.987, 2.712, 13.672], [6.307, 3.814, 17.323], [4.488, 10.1, 7.97], [6.295, 1.896, 7.113], [0.854, 7.626, 9.387], [2.286, 0.629, 12.092], [5.653, 8.899, 5.796], [4.717, 10.113, 6.361], [10.487, 3.394, 6.303], [4.551, 5.667, 10.79], [0.936, 8.224, 13.152], [1.886, 8.353, 14.397], [4.666, 5.923, 23.0], [8.094, 5.394, 13.375], [10.088, 5.603, 17.868], [6.105, 9.426, 21.473], [10.213, 9.225, 17.739], [8.229, 3.053, 14.909], [10.052, 7.576, 13.663], [10.326, 2.056, 16.248], [5.469, 5.796, 17.41], [1.111, 9.38, 19.32], [5.82, 1.566, 14.413], [1.303, 5.856, 19.237], [2.225, 5.925, 22.948], [0.855, 2.425, 21.468], [9.917, 9.425, 22.999], [4.99, 0.676, 21.182], [6.264, 6.127, 19.224], [7.268, 1.344, 15.763], [3.628, 2.335, 19.395], [10.239, 7.675, 21.185], [5.154, 9.312, 17.208], [4.991, 7.674, 21.186], [3.407, 9.678, 18.244], [10.241, 4.176, 21.184], [2.404, 7.795, 18.782], [2.225, 2.425, 22.941], [4.588, 8.898, 15.357], [8.771, 4.173, 22.576], [6.108, 2.425, 21.478], [2.31, 3.848, 18.888], [9.917, 5.924, 22.999], [7.469, 7.888, 18.933], [3.932, 7.276, 17.509], [4.99, 4.174, 21.185], [2.266, 0.672, 20.986], [3.747, 4.584, 17.561], [0.856, 5.926, 21.473], [2.225, 9.428, 22.946], [3.518, 4.172, 22.574], [7.476, 2.427, 22.955], [7.518, 4.17, 20.992], [2.709, 2.238, 17.168], [2.4, 3.916, 15.755], [8.899, 9.346, 14.259], [7.518, 0.68, 20.993], [8.465, 9.73, 18.432], [7.517, 7.674, 20.992], [4.666, 9.424, 22.997], [3.519, 0.673, 22.571], [6.673, 2.442, 19.328], [6.105, 5.923, 21.475], [8.41, 2.148, 17.414], [3.52, 7.673, 22.575], [7.475, 9.428, 22.946], [6.085, 9.375, 19.318], [2.268, 4.176, 20.987], [9.363, 7.348, 18.539], [8.77, 7.674, 22.575], [9.919, 2.423, 22.997], [10.239, 0.674, 21.181], [0.98, 2.384, 19.38], [2.099, 5.821, 15.37], [4.666, 2.422, 23.0], [6.477, 7.748, 17.213], [0.957, 2.852, 14.911], [2.267, 0.878, 18.746], [7.476, 5.926, 22.948], [8.638, 4.483, 18.506], [9.778, 8.744, 15.888], [2.268, 7.674, 20.991], [0.855, 9.425, 21.472], [8.771, 0.674, 22.576], [7.864, 3.65, 13.353], [0.797, 4.044, 17.295], [9.296, 0.775, 15.122], [3.928, 3.449, 14.588], [7.191, 0.569, 19.01], [6.072, 3.837, 13.138], [3.168, 7.514, 15.54], [4.803, 2.522, 17.831], [0.462, 7.087, 15.394], [5.858, 0.797, 17.251], [7.486, 7.812, 14.241], [7.234, 9.95, 15.375], [1.146, 7.624, 17.276], [6.005, 9.252, 14.08], [0.614, 0.552, 17.321], [6.049, 5.408, 11.996], [4.395, 2.129, 12.298], [7.835, 6.256, 14.946]]}, "structure_after_r2SCAN": {"cell_angstrom": [10.5, 10.5, 28.0], "elements": "Si O O O O O O O O O Si O Si O O Si Si Si O O O O Si O O O O O Si O O Si O O O Si Si O O O O O O O O Si O Si O O Si Si Si O Si Si Si Si O O Si O O Si O O O Si O O Si O O O Hf Hf Hf O O Hf Hf O O O O Hf O O O Hf O O Hf O O O Hf O O Hf Hf Hf O Hf O O O O Hf O Hf O O O Hf Hf O O O O Hf O Hf O Hf O O O O Hf O O O O O O O Hf O O O O Hf Hf Ge O O O Mg O Mg Mg Mg O O O O Mg O Mg O Ge", "tags": "101111111000101100001001001001001111110001001000101111111000110011000111211211111111222211121212121221211221222221112122212122121222112111211222111111111111111111", "positions_angstrom": [[7.499, 3.12, 18.298], [1.604, 3.578, 8.41], [10.254, 1.334, 11.651], [3.957, 0.856, 10.084], [8.209, 2.785, 11.81], [8.122, 9.793, 9.779], [7.273, 9.814, 12.534], [7.409, 5.175, 10.62], [5.636, 9.34, 10.421], [5.848, 6.997, 8.773], [1.526, 3.075, 6.877], [8.261, 9.441, 5.146], [9.375, 2.364, 10.79], [1.726, 1.472, 6.812], [9.93, 6.226, 11.212], [0.904, 6.605, 10.691], [8.939, 3.014, 5.792], [4.393, 4.19, 6.819], [9.164, 0.213, 7.269], [5.529, 4.785, 5.761], [9.202, 5.793, 15.967], [5.599, 0.946, 5.974], [9.341, 0.075, 5.651], [0.163, 9.592, 12.747], [7.541, 5.536, 7.33], [2.897, 3.779, 6.213], [2.362, 2.786, 10.781], [0.413, 10.182, 5.389], [8.28, 0.438, 8.589], [1.585, 7.502, 11.855], [4.138, 5.215, 8.052], [7.196, 8.347, 5.778], [1.776, 5.287, 10.398], [7.522, 7.648, 11.303], [0.765, 9.978, 10.112], [0.734, 0.099, 11.61], [1.586, 8.946, 9.168], [6.224, 5.518, 15.556], [1.435, 9.415, 7.629], [3.192, 10.084, 5.741], [8.231, 4.339, 5.089], [10.343, 3.586, 10.381], [5.116, 2.912, 7.515], [6.744, 0.899, 8.304], [8.668, 6.904, 9.188], [7.1, 5.345, 5.771], [7.702, 2.66, 6.816], [7.386, 6.855, 8.274], [3.14, 8.845, 9.674], [7.171, 6.848, 5.09], [1.388, 3.782, 9.992], [4.84, 5.892, 9.311], [3.217, 1.547, 11.335], [8.938, 1.7, 9.387], [4.388, 9.898, 9.564], [8.414, 6.4, 10.703], [7.177, 9.236, 11.028], [1.708, 10.411, 6.373], [7.702, 8.119, 7.307], [9.097, 1.572, 5.0], [4.91, 2.669, 13.709], [6.259, 3.582, 17.33], [4.488, 10.1, 7.97], [6.295, 1.896, 7.113], [0.956, 7.473, 9.318], [2.238, 0.465, 12.032], [5.653, 8.899, 5.796], [4.717, 10.113, 6.361], [10.487, 3.394, 6.303], [4.596, 5.651, 10.804], [0.861, 8.123, 13.166], [1.795, 8.2, 14.427], [4.592, 5.669, 23.024], [7.993, 5.27, 13.346], [10.027, 5.393, 17.855], [6.031, 9.172, 21.498], [10.129, 8.979, 17.772], [8.15, 2.9, 14.862], [9.976, 7.452, 13.629], [10.388, 1.836, 16.358], [5.397, 5.569, 17.413], [1.034, 9.131, 19.352], [5.701, 1.584, 14.566], [1.226, 5.621, 19.233], [2.151, 5.671, 22.973], [0.781, 2.171, 21.492], [9.843, 9.17, 23.024], [4.916, 0.422, 21.206], [6.18, 5.877, 19.224], [7.228, 1.231, 15.794], [3.557, 2.081, 19.382], [10.165, 7.421, 21.21], [5.091, 9.102, 17.269], [4.917, 7.42, 21.211], [3.335, 9.441, 18.269], [10.167, 3.922, 21.208], [2.317, 7.553, 18.825], [2.151, 2.171, 22.966], [4.501, 8.669, 15.425], [8.697, 3.919, 22.601], [6.034, 2.17, 21.502], [2.232, 3.593, 18.904], [9.843, 5.67, 23.024], [7.393, 7.637, 18.96], [3.86, 7.033, 17.577], [4.916, 3.919, 21.21], [2.192, 0.418, 21.01], [3.669, 4.335, 17.551], [0.782, 5.671, 21.498], [2.151, 9.174, 22.971], [3.444, 3.918, 22.598], [7.402, 2.173, 22.98], [7.444, 3.916, 21.017], [2.543, 2.027, 17.18], [2.316, 3.76, 15.762], [8.82, 9.245, 14.3], [7.444, 0.426, 21.017], [8.394, 9.496, 18.478], [7.443, 7.42, 21.016], [4.592, 9.17, 23.022], [3.445, 0.419, 22.596], [6.629, 2.216, 19.337], [6.031, 5.669, 21.5], [8.406, 1.989, 17.428], [3.446, 7.419, 22.6], [7.401, 9.174, 22.971], [6.011, 9.122, 19.335], [2.194, 3.922, 21.012], [9.293, 7.12, 18.55], [8.696, 7.42, 22.6], [9.845, 2.169, 23.021], [10.165, 0.42, 21.206], [0.9, 2.136, 19.388], [1.927, 5.646, 15.409], [4.592, 2.168, 23.024], [6.42, 7.522, 17.226], [0.916, 2.634, 14.932], [2.192, 0.619, 18.785], [7.402, 5.672, 22.973], [8.563, 4.317, 18.526], [9.654, 8.546, 15.911], [2.194, 7.42, 21.016], [0.781, 9.171, 21.496], [8.697, 0.42, 22.601], [7.786, 3.518, 13.331], [0.687, 3.804, 17.306], [9.25, 0.625, 15.199], [3.842, 3.493, 14.537], [7.117, 0.331, 19.047], [6.008, 3.703, 13.038], [2.999, 7.357, 15.667], [4.75, 2.289, 17.845], [0.337, 6.923, 15.374], [5.817, 0.572, 17.29], [7.409, 7.654, 14.256], [7.134, 9.85, 15.309], [1.099, 7.429, 17.27], [5.912, 8.994, 14.13], [0.59, 0.25, 17.348], [6.125, 5.362, 12.004], [4.296, 1.964, 12.402], [7.749, 6.096, 14.955]]}, "run_times": ["melt and quench of 2 cells with the learned potential PET-MAD, 64 runs (162 atoms): 1,965 to 5,062 s each on 4 vCPUs (AMD EPYC, Intel Xeon).", "r²SCAN relaxation, 128 runs (162 atoms): 95 to 1,274 s each on 16 vCPUs (AMD EPYC, Intel Xeon).", "HSE06 single point, 3 runs (162 atoms): 422 to 584 s each on 16 vCPUs (AMD EPYC)."]}